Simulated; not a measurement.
{"material": "amorphous SiO₂/largely crystalline HfO₂ with an oxide layer of 75% Pb and 25% Sr", "family": "dipole layers between amorphous silica and largely crystalline hafnia", "design": {"dopant": "Pb", "codopant": "Sr", "share": 25}, "added_cations_1e14_per_cm2": {"Pb": 5.44, "Sr": 1.81}, "method": "Learned potentials made this structure. NEP89 quenched the two films, and PET-MAD relaxed them, and then, with every mass set to 25 u, melted the middle of the stack at 5000 K, held it at 3200 K for 4.5 ps, cooled it to 1400 K in 9 ps and then to 100 K, and relaxed it. r²SCAN at 500 eV (PAW, Γ point, dipole correction) then relaxed it for up to 12 steps, towards 0.12 eV/Å. Atoms tagged 0 stayed where the potentials put them, and those tagged 2 moved as one body. The undoped stacks' and crystalline oxides' values were calculated beforehand in the DFT code, with the same PAW files. A threshold shift is the vacuum step of a blank, which is the same stack with a layer of HfO₂, less this stack's.", "check_against_measurements": "This method missed its check: for six elements, differences between mean shifts were 0.32 V off, where 0.25 was allowed and predicting no change gives 0.44. That supports a large change's direction, and not its size. The other quantities are unchecked. No measured shift was compared for Pb. Measured with Sr alone, in other stacks: the most negative of five caps of unknown dose (Kirsch et al., Applied Physics Letters, 2008), whose shifts were 0.25 to 0.6 V in size (Sivasubramani et al., VLSI Symposium 2007).", "limits": "There is no silicon channel, gate metal or fixed charge, and the layer was put at the interface by hand. The potentials have no explicit long-range electrostatics. PET-MAD's energies favour large dipoles more than r²SCAN's do, so it probably exaggerates differences between layers. The slab's free faces can set its gap. The melt's height is fixed by an assumed volume for each oxide, which the added thickness mostly repeats.", "note": "This is one small glass. Its step scatters from glass to glass by 0.6 to 1.2 V, depending on the layer, so only the mean of many is a prediction. A state's shares are as the DFT code divides it among the atoms, and another division would give other shares.", "zero_of_the_shifts": "The blank only adds HfO₂ to HfO₂, which should shift nothing, yet its vacuum step lies 0.26 ± 0.05 V from that of the stack with no layer, for an unknown cause. So the zero of these shifts is unsure by about that much, and those from the blank were mostly more negative than the measured ones.", "threshold_shift_of_all_cells_V": {"mean": -1.01, "standard_error": 0.082, "cells": 128, "mean_from_the_stack_with_no_layer": -0.745}, "r2SCAN": {"vacuum_step_hafnia_less_silica_eV": -2.48, "slab_gap_eV": 3.182, "highest_filled_state_shares": {"Si": 0.03, "O": 0.77, "Hf": 0.01, "Pb": 0.19, "Sr": 0.0}, "lowest_empty_state_shares": {"Si": 0.01, "O": 0.39, "Hf": 0.09, "Pb": 0.51, "Sr": 0.01}, "threshold_shift_V": 1.628, "largest_force_left_eV_per_angstrom": 0.07, "dopants": {"Pb": {"effective_coordination_number": 3.33, "oxygen_bond_angstrom": 2.369, "share_of_its_oxygens_on_Si": 0.58, "share_of_its_oxygens_on_Hf": 0.42}, "Sr": {"effective_coordination_number": 5.92, "oxygen_bond_angstrom": 2.575, "share_of_its_oxygens_on_Si": 0.27, "share_of_its_oxygens_on_Hf": 0.73}}, "Si_O_Si_bridges": 44, "oxygens_on_one_Si": 9, "O_O_bonds": 0}, "structure_from_the_learned_potentials": {"cell_angstrom": [10.5, 10.5, 30.0], "elements": "Si O Si O O O O O O Si O O O O Si Si O Si O Si O O O O Si O Si Si O O Si O O Si Si Si O O O Si O Si O O O Si Si Si Si O O O O O O O O O O O Si Si O O Si O O Si O O O O O O O Hf Hf O O Hf O O O Hf O O Hf O Hf O O Hf O Hf O O Hf Hf O O Hf O O Hf O O O O Hf Hf Hf O O O O O Hf O Hf O O O O O O O O Hf Hf O O O Hf Hf Hf O O O O O O Hf Hf O Pb Sr Pb O O O O Pb O O Sr O Pb Pb Pb O", "tags": "0001010000110101000111100111100111110110010100100001100100011101111000111121211111212121212121111122121121212222111221222221121112212212122212221111111111111111", "positions_angstrom": [[9.522, 5.212, 6.721], [1.116, 10.161, 7.932], [8.882, 2.516, 6.714], [3.069, 7.579, 12.418], [2.77, 6.05, 5.889], [8.416, 1.889, 15.095], [8.828, 3.955, 5.938], [6.67, 3.954, 9.287], [2.35, 8.626, 6.007], [1.227, 9.735, 6.342], [0.574, 8.427, 12.776], [8.008, 4.034, 13.433], [7.623, 1.512, 6.447], [4.506, 8.307, 10.363], [9.323, 7.994, 6.661], [3.384, 4.44, 9.454], [2.025, 3.406, 5.626], [4.542, 7.228, 9.172], [2.175, 1.933, 7.677], [3.575, 0.851, 11.014], [8.136, 0.569, 11.112], [0.771, 1.72, 9.946], [2.687, 2.033, 11.676], [5.944, 7.46, 8.353], [6.15, 8.318, 6.973], [3.428, 10.105, 12.021], [9.759, 8.221, 13.758], [10.3, 7.902, 9.746], [2.974, 0.384, 9.596], [8.635, 5.38, 8.089], [1.447, 2.0, 6.22], [7.411, 8.588, 10.46], [5.167, 1.186, 10.889], [7.989, 7.349, 11.415], [7.562, 4.318, 11.827], [1.426, 2.867, 11.039], [1.71, 0.561, 5.499], [4.287, 3.168, 9.763], [5.528, 8.847, 12.787], [3.375, 7.465, 6.457], [9.518, 6.581, 5.879], [7.594, 3.318, 14.967], [7.717, 8.217, 6.553], [4.218, 5.778, 9.831], [3.365, 7.484, 8.083], [2.111, 4.739, 6.603], [1.516, 7.304, 11.996], [8.258, 4.146, 9.064], [6.875, 0.624, 7.614], [3.033, 4.495, 7.898], [9.944, 7.774, 8.167], [6.453, 3.144, 11.505], [0.325, 2.963, 12.191], [5.924, 9.937, 7.066], [8.842, 2.826, 8.312], [9.87, 9.456, 10.125], [4.935, 7.755, 6.002], [0.576, 4.932, 7.101], [10.242, 9.147, 5.973], [1.275, 7.626, 10.368], [8.285, 9.904, 9.988], [5.818, 2.637, 9.92], [5.98, 1.523, 8.606], [9.321, 6.916, 10.583], [4.2, 8.646, 11.928], [8.738, 4.189, 10.654], [8.436, 8.09, 12.793], [1.67, 0.915, 8.829], [10.326, 1.927, 6.343], [8.086, 10.448, 8.459], [1.982, 4.172, 10.262], [1.116, 5.838, 12.432], [6.803, 1.101, 18.895], [5.108, 0.207, 16.974], [1.473, 4.59, 24.496], [1.671, 10.163, 19.124], [8.478, 6.035, 22.966], [10.269, 0.626, 18.974], [1.446, 9.324, 17.327], [10.212, 6.944, 20.324], [8.126, 4.294, 16.217], [8.816, 8.42, 19.925], [6.721, 2.199, 22.49], [10.184, 2.307, 20.198], [1.466, 2.146, 24.434], [6.779, 6.134, 18.746], [3.222, 3.442, 24.073], [1.528, 6.097, 20.839], [6.723, 3.449, 24.077], [1.534, 1.021, 20.838], [4.976, 9.84, 24.493], [3.164, 2.473, 20.315], [10.22, 7.442, 22.475], [3.04, 7.406, 20.341], [8.459, 1.019, 20.853], [6.404, 9.112, 19.484], [8.293, 10.225, 19.215], [5.001, 0.013, 18.93], [6.726, 10.169, 22.68], [8.479, 9.847, 24.491], [6.687, 2.484, 20.356], [3.226, 4.913, 22.681], [1.154, 8.422, 20.007], [6.938, 7.358, 20.315], [10.222, 10.168, 22.669], [4.913, 3.674, 20.654], [3.221, 2.192, 22.485], [9.75, 5.974, 18.607], [4.976, 0.783, 22.971], [10.226, 8.696, 24.059], [1.474, 0.78, 22.958], [10.214, 2.196, 22.479], [6.019, 3.017, 15.066], [9.605, 9.532, 14.701], [8.44, 6.136, 20.94], [8.474, 2.154, 24.442], [4.976, 6.031, 22.969], [1.378, 3.429, 19.954], [3.227, 8.694, 24.063], [6.736, 7.447, 22.484], [3.229, 7.44, 22.48], [3.228, 10.165, 22.672], [4.97, 4.592, 24.501], [3.542, 9.187, 19.561], [3.614, 6.537, 18.631], [1.475, 7.399, 24.428], [4.954, 1.104, 20.755], [1.418, 4.147, 17.859], [8.326, 4.494, 18.224], [8.485, 7.403, 24.441], [6.725, 4.919, 22.687], [6.42, 3.655, 18.565], [8.474, 0.787, 22.964], [1.475, 6.026, 22.962], [4.995, 5.015, 19.144], [4.969, 2.149, 24.446], [9.993, 3.243, 18.187], [4.981, 7.4, 24.439], [8.475, 4.597, 24.498], [10.224, 4.913, 22.677], [5.002, 6.461, 20.776], [6.731, 8.697, 24.069], [10.221, 3.443, 24.069], [1.477, 9.84, 24.484], [10.207, 0.68, 12.223], [10.361, 1.133, 16.378], [4.264, 2.31, 16.354], [7.176, 5.956, 11.723], [1.631, 2.834, 16.502], [3.447, 3.822, 18.49], [8.464, 3.494, 20.159], [6.378, 0.495, 12.634], [9.92, 6.897, 14.662], [1.479, 5.891, 16.858], [9.99, 7.789, 16.845], [3.162, 1.125, 18.789], [0.19, 4.755, 14.025], [7.212, 10.326, 15.622], [2.941, 7.509, 16.637], [8.57, 9.882, 17.299]]}, "structure_after_r2SCAN": {"cell_angstrom": [10.5, 10.5, 30.0], "elements": "Si O Si O O O O O O Si O O O O Si Si O Si O Si O O O O Si O Si Si O O Si O O Si Si Si O O O Si O Si O O O Si Si Si Si O O O O O O O O O O O Si Si O O Si O O Si O O O O O O O Hf Hf O O Hf O O O Hf O O Hf O Hf O O Hf O Hf O O Hf Hf O O Hf O O Hf O O O O Hf Hf Hf O O O O O Hf O Hf O O O O O O O O Hf Hf O O O Hf Hf Hf O O O O O O Hf Hf O Pb Sr Pb O O O O Pb O O Sr O Pb Pb Pb O", "tags": "0001010000110101000111100111100111110110010100100001100100011101111000111121211111212121212121111122121121212222111221222221121112212212122212221111111111111111", "positions_angstrom": [[9.522, 5.212, 6.721], [1.116, 10.161, 7.932], [8.882, 2.516, 6.714], [3.163, 7.552, 12.36], [2.77, 6.05, 5.889], [8.787, 1.656, 14.504], [8.828, 3.955, 5.938], [6.67, 3.954, 9.287], [2.35, 8.626, 6.007], [1.227, 9.735, 6.342], [0.671, 8.321, 12.605], [8.129, 3.974, 13.3], [7.623, 1.512, 6.447], [4.532, 8.349, 10.326], [9.323, 7.994, 6.661], [3.384, 4.447, 9.447], [2.025, 3.406, 5.626], [4.542, 7.228, 9.172], [2.175, 1.933, 7.677], [3.57, 0.835, 11.017], [8.1, 0.533, 11.108], [0.773, 1.733, 9.926], [2.685, 2.017, 11.682], [5.944, 7.46, 8.353], [6.15, 8.318, 6.973], [3.513, 10.107, 12.059], [9.906, 8.112, 13.597], [10.339, 7.885, 9.73], [2.949, 0.354, 9.621], [8.635, 5.38, 8.089], [1.447, 2.0, 6.22], [7.45, 8.545, 10.425], [5.15, 1.196, 10.858], [8.028, 7.316, 11.372], [7.6, 4.298, 11.759], [1.429, 2.846, 11.006], [1.71, 0.561, 5.499], [4.293, 3.18, 9.756], [5.619, 8.808, 12.744], [3.375, 7.465, 6.457], [9.518, 6.581, 5.879], [7.903, 3.048, 14.688], [7.717, 8.217, 6.553], [4.206, 5.792, 9.853], [3.365, 7.484, 8.083], [2.111, 4.739, 6.603], [1.641, 7.219, 11.869], [8.258, 4.146, 9.064], [6.875, 0.624, 7.614], [3.033, 4.495, 7.898], [9.944, 7.774, 8.167], [6.485, 3.112, 11.48], [0.34, 2.991, 12.166], [5.924, 9.937, 7.066], [8.842, 2.826, 8.312], [9.893, 9.428, 10.131], [4.935, 7.755, 6.002], [0.576, 4.932, 7.101], [10.242, 9.147, 5.973], [1.343, 7.544, 10.26], [8.316, 9.877, 9.976], [5.812, 2.632, 9.896], [5.98, 1.523, 8.606], [9.384, 6.882, 10.586], [4.279, 8.642, 11.903], [8.782, 4.168, 10.62], [8.492, 8.042, 12.766], [1.67, 0.915, 8.829], [10.326, 1.927, 6.343], [8.086, 10.448, 8.459], [1.992, 4.154, 10.25], [1.31, 5.752, 12.356], [7.231, 0.767, 18.477], [5.479, -0.264, 16.586], [1.94, 4.265, 24.062], [2.144, 9.845, 18.675], [8.945, 5.71, 22.532], [10.725, 0.248, 18.572], [1.971, 9.103, 16.855], [10.699, 6.589, 19.907], [8.558, 3.905, 15.946], [9.288, 8.015, 19.378], [7.188, 1.874, 22.056], [10.642, 1.95, 19.773], [1.933, 1.821, 23.999], [7.262, 5.802, 18.31], [3.688, 3.117, 23.638], [2.018, 5.775, 20.419], [7.19, 3.124, 23.642], [2.004, 0.69, 20.402], [5.443, 9.515, 24.058], [3.604, 2.166, 19.878], [10.686, 7.117, 22.041], [3.518, 7.079, 19.883], [8.92, 0.67, 20.437], [6.862, 8.782, 19.136], [8.715, 9.874, 18.833], [5.456, -0.339, 18.531], [7.193, 9.844, 22.245], [8.946, 9.522, 24.056], [7.11, 2.15, 19.937], [3.693, 4.588, 22.246], [1.604, 8.029, 19.411], [7.404, 7.006, 19.874], [10.689, 9.843, 22.234], [5.334, 3.36, 20.227], [3.688, 1.867, 22.05], [10.339, 5.529, 18.23], [5.443, 0.458, 22.536], [10.693, 8.371, 23.624], [1.94, 0.455, 22.523], [10.681, 1.871, 22.044], [6.365, 2.678, 14.96], [9.873, 9.464, 14.491], [8.909, 5.795, 20.506], [8.941, 1.829, 24.008], [5.443, 5.706, 22.535], [1.814, 3.112, 19.564], [3.694, 8.369, 23.628], [7.203, 7.122, 22.05], [3.696, 7.115, 22.046], [3.695, 9.84, 22.238], [5.437, 4.267, 24.066], [3.98, 8.906, 19.248], [4.124, 6.272, 18.169], [1.942, 7.074, 23.994], [5.404, 0.788, 20.346], [1.812, 3.92, 17.48], [8.78, 4.151, 17.918], [8.952, 7.078, 24.006], [7.192, 4.594, 22.252], [6.877, 3.324, 18.207], [8.94, 0.462, 22.53], [1.942, 5.701, 22.528], [5.438, 4.678, 18.697], [5.436, 1.824, 24.012], [10.424, 2.858, 17.827], [5.448, 7.075, 24.004], [8.942, 4.272, 24.063], [10.691, 4.588, 22.242], [5.466, 6.11, 20.337], [7.198, 8.372, 23.634], [10.688, 3.118, 23.634], [1.944, 9.515, 24.049], [10.067, 0.784, 12.364], [10.69, 0.918, 16.023], [4.477, 1.773, 15.869], [7.204, 5.928, 11.684], [1.986, 2.63, 16.11], [3.852, 3.546, 18.064], [8.91, 3.139, 19.801], [6.347, 0.56, 12.594], [10.032, 6.805, 14.521], [1.914, 5.672, 16.455], [10.492, 7.568, 16.659], [3.64, 0.83, 18.338], [0.41, 4.66, 13.943], [7.574, 9.864, 15.216], [3.423, 7.234, 16.132], [8.941, 9.605, 16.931]]}, "run_times": ["melt and quench of 2 cells with the learned potential PET-MAD, 64 runs (160 atoms): 2,044 to 4,398 s each on 4 vCPUs (AMD EPYC, Intel Xeon).", "r²SCAN relaxation, 128 runs (160 atoms): 132 to 1,260 s each on 16 vCPUs (AMD EPYC, Intel Xeon).", "HSE06 single point, 4 runs (160 atoms): 402 to 963 s each on 16 vCPUs (AMD EPYC, Intel Xeon)."]}